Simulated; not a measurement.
{"formula": "Ba2Sr(BO3)2", "space_group": "C2/m", "property": "Seebeck coefficient against doping and temperature", "of": {"carriers": "electrons"}, "method": {"name": "Boltzmann equation at a constant relaxation time, on r²SCAN's bands with spin–orbit coupling", "program": "The DFT code and BoltzTraP2 26.3.1", "known_error": "In our only tests with gaps over 1 eV in r²SCAN, on three oxides and TiCoSb, whose gaps reach 2.2 eV, it fell short of all 14 measured coefficients, typically by a third."}, "notes": ["BoltzTraP2 interpolated the bands from 202 k-points that symmetry leaves distinct, and misses further points near the edges by about 1 meV.", "Each mass is that of one parabolic band with as many electrons and the same conductivity or Seebeck coefficient.", "The values without an axis are for grains of all orientations side by side. In so low a symmetry the axes are the conductivity's principal ones, which are found anew at each doping and temperature.", "While one sign of carrier conducts, the coefficient depends on how the relaxation time changes with energy, and not on its length. The second set of values has scattering in proportion to the density of states, which in doped crystals missed measurements by more, nearly always falling short, and sometimes had the wrong sign.", "The highest power factor is sought among the dopings of 10¹⁷ to 10²¹ per cm³ that give the coefficient the carriers' own sign, and leave the Fermi level within 0.5 eV of the gap.", "Doping only moves the Fermi level in the static crystal's bands, which is crude at 10²¹ per cm³. Phonon drag and polarons are left out, and whether the crystal can be so doped or so heated isn't calculated.", "The remaining notes are on the crystal's structure and ground state.", "The gap in r²SCAN is typically 20 to 30% too narrow, by our tests."], "values": {"net_doping_per_cm3": [1e+18, 1e+19, 1e+20, 1e+21], "seebeck_coefficient_microvolt_per_K": {"300 K": [-445, -252, -92, -23], "600 K": [-537, -340, -158, -46], "900 K": [-591, -394, -205, -67]}, "seebeck_coefficient_with_scattering_by_density_of_states_microvolt_per_K": {"300 K": [-394, -205, -61, -8], "600 K": [-485, -289, -114, -16], "900 K": [-537, -340, -154, -26]}, "seebeck_coefficient_by_axis_microvolt_per_K": {"best conducting": {"300 K": [-446, -252, -92, -23], "600 K": [-537, -340, -158, -46], "900 K": [-592, -394, -206, -68]}, "second": {"300 K": [-445, -251, -91, -22], "600 K": [-536, -339, -157, -43], "900 K": [-590, -392, -203, -63]}, "third": {"300 K": [-446, -252, -92, -23], "600 K": [-537, -341, -159, -46], "900 K": [-592, -395, -206, -69]}}, "conductivity_over_relaxation_time_1e18_per_ohm_m_s": {"300 K": [0.042, 0.42, 4.0, 31], "600 K": [0.04, 0.4, 3.8, 31], "900 K": [0.038, 0.38, 3.7, 30]}, "conductivity_over_relaxation_time_by_axis_1e18_per_ohm_m_s": {"best conducting": {"300 K": [0.061, 0.6, 5.8, 46], "600 K": [0.058, 0.58, 5.6, 46], "900 K": [0.056, 0.55, 5.4, 45]}, "second": {"300 K": [0.034, 0.34, 3.3, 25], "600 K": [0.033, 0.32, 3.1, 24], "900 K": [0.031, 0.31, 3.0, 24]}, "third": {"300 K": [0.03, 0.3, 2.9, 23], "600 K": [0.029, 0.29, 2.8, 23], "900 K": [0.028, 0.28, 2.7, 22]}}, "fermi_level_above_the_conduction_band_bottom_eV": {"300 K": [-0.07, 0.0, 0.1, 0.45], "600 K": [-0.19, -0.07, 0.08, 0.45], "900 K": [-0.34, -0.16, 0.05, 0.43]}, "conductivity_mass_in_electron_masses": {"300 K": [0.68, 0.68, 0.71, 0.9], "600 K": [0.71, 0.71, 0.73, 0.91], "900 K": [0.74, 0.74, 0.76, 0.93]}, "seebeck_mass_in_electron_masses": {"300 K": [0.69, 0.69, 0.7, 0.76], "600 K": [0.7, 0.7, 0.71, 0.76], "900 K": [0.71, 0.71, 0.72, 0.76]}, "highest_power_factor_over_relaxation_time_1e10_W_per_m_K2_s": {"300 K": 3.6, "600 K": 9.8, "900 K": 17}, "doping_at_that_power_factor_per_cm3": {"300 K": 5e+19, "600 K": 1e+20, "900 K": 3e+20}, "seebeck_coefficient_at_that_power_factor_microvolt_per_K": {"300 K": -130, "600 K": -135, "900 K": -137}, "gap_of_these_bands_eV": 4.24}, "structure": {"cell": {"a": 9.827, "b": 5.492, "c": 6.896, "beta": 119.61}, "sites": [["Ba", "4i", 0.2063, 0, 0.683], ["Sr", "2a", 0, 0, 0], ["B", "4i", 0.4485, 0, 0.2555], ["O", "4i", 0.2882, 0, 0.1666], ["O", "8j", 0.0303, 0.2825, 0.2946]], "relaxed_in": "r²SCAN", "starting_structure": "a calculated one, made by putting other elements into a structure from the Materials Project or the Crystallography Open Database and relaxing it with the learned potential PET-OMat"}, "ground_state": {"method": "r²SCAN", "program": "dft", "energy_above_hull_meV_per_atom": 0, "magnetic_order": "none"}, "notes_on_the_results": {"notes": ["The bands have a gap of 4.24 eV, against a gap of 4.24 eV without spin–orbit coupling.", "Within 0.3 eV of their bottom, the conduction bands have minima at Γ (one valley)."]}, "run_times": {"this_property": ["r²SCAN+SOC single point with band energies, 3 runs (11 atoms, 60 k-points): from 15 s (bands at 40 k-points) to 24 s (bands at 72 k-points) on 16 vCPUs (Intel Xeon), summing to 62 s.", "BoltzTraP2, band interpolation and Boltzmann transport (11 atoms, 10 bands, 202 irreducible k-points): 5 s on 4 vCPUs (AMD EPYC).", "BoltzTraP2, band interpolation and search for valleys (11 atoms, 10 bands, 202 irreducible k-points): 4 s on 4 vCPUs (AMD EPYC).", "Together these used 17 vCPU-minutes."]}}